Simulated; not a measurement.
{"formula": "Mg4In2Ga5", "space_group": "P2/m", "property": "plasma frequency and Fermi velocity", "method": {"name": "r²SCAN", "program": "The DFT code and BoltzTraP2 26.3.1", "known_error": "In our tests on 28 metals, its plasma frequencies missed the measured ones by 13% in the median and were mostly too high, most of all in the magnets Fe and FeSn, at 1.7 and 2.6 times the measured."}, "notes": ["BoltzTraP2 interpolated the bands from 16176 irreducible k-points. The sums over the Fermi surface are at 300 K, without spin–orbit coupling. The plasma frequency is Drude's, unscreened. All electrons are taken to have one mean free path λ, which isn't calculated. Correlations that make electrons heavier are left out."], "values": {"plasma_frequency_eV": 7.11, "rms_fermi_velocity_1e5_m_per_s": 10.2, "resistivity_times_mean_free_path_1e-16_ohm_m2": 10.7, "lowest_plasma_frequency_eV": 6.08, "highest_plasma_frequency_eV": 8.3, "resistivity_times_mean_free_path_along_best_axis_1e-16_ohm_m2": 8.51, "resistivity_times_mean_free_path_along_worst_axis_1e-16_ohm_m2": 13.5}, "structure": {"cell": {"a": 8.571, "b": 3.126, "c": 9.104, "beta": 115.9}, "sites": [["Mg", "2m", 0.2016, 0, 0.5395], ["Mg", "2m", 0.283, 0, 0.0107], ["In", "2n", 0.3369, 0.5, 0.3249], ["Ga", "1b", 0, 0.5, 0], ["Ga", "2n", 0.0523, 0.5, 0.7258], ["Ga", "2n", 0.41, 0.5, 0.8197]], "relaxed_in": "r²SCAN", "starting_structure": "a calculated one from the Alexandria database"}, "ground_state": {"method": "r²SCAN", "program": "dft", "energy_above_hull_meV_per_atom": 66, "magnetic_order": "none"}, "notes_on_the_results": {"notes": ["The plasma frequency is 8.30 eV along b, 6.77 at 3° from the normal to the bc plane and 6.08 at 3° from c, with a root mean square of 7.11. On their own k-mesh, these sums have 0.37 states per eV and atom at the Fermi level.", "The resistivity times λ is 8.51 × 10⁻¹⁶ Ω m² along b, 11.3 at 10° from the normal to the bc plane and 13.5 at 10° from c, with a harmonic mean of 10.7."]}, "run_times": {"this_property": ["r²SCAN single point with band energies, 20 runs (11 atoms, 210 k-points): from 11 s (bands at 95 k-points) to 56 s (bands at 2,022 k-points) on 16 vCPUs (AMD EPYC), summing to 12 min.", "BoltzTraP2, band interpolation and Boltzmann transport, 4 runs (11 atoms, 8 bands): from 17 s (95 irreducible k-points) to 31 s (1,956 irreducible k-points) on 4 vCPUs (AMD EPYC), summing to 85 s.", "BoltzTraP2, band interpolation and Boltzmann transport, 2 runs (11 atoms, 8 bands): 97 s (5,549 irreducible k-points) and 17 min (16,176 irreducible k-points) on 32 vCPUs.", "Together these used 13 vCPU-hours."]}}